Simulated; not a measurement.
{"formula": "Cu4(PO4)3", "space_group": "C2/c", "property": "a calculation that gave no result", "of": {"calculation": "a sum over the Fermi surface"}, "method": {"name": "a sum over the Fermi surface, for the crystal as relaxed in r²SCAN", "program": "dft"}, "notes": ["The remaining notes are on the crystal's structure and ground state.", "Without a U, r²SCAN can turn an insulating oxide or halide with moments into a metal.", "r²SCAN can give a metal moments that are too large, or that the real one lacks, and can choose the wrong order."], "structure": {"cell": {"a": 11.814, "b": 12.13, "c": 6.651, "beta": 116.85}, "sites": [["Cu", "4e", 0, 0.0026, 0.25], ["Cu", "4e", 0, 0.7561, 0.25], ["Cu", "8f", 0.2193, 0.3425, 0.6354], ["P", "4e", 0, 0.2177, 0.25], ["P", "8f", 0.2348, 0.3873, 0.126], ["O", "8f", 0.0425, 0.2853, 0.4643], ["O", "8f", 0.099, 0.1285, 0.2548], ["O", "8f", 0.1208, 0.1134, 0.8238], ["O", "8f", 0.1587, 0.3336, 0.8922], ["O", "8f", 0.1904, 0.498, 0.6357], ["O", "8f", 0.2246, 0.3134, 0.3077]], "relaxed_in": "r²SCAN", "starting_structure": "a calculated one from the Materials Project"}, "ground_state": {"method": "r²SCAN", "program": "dft", "energy_above_hull_meV_per_atom": 47, "magnetic_order": "ferrimagnetic"}, "notes_on_the_results": {"notes": ["The sums over the Fermi surface didn't settle. Its pockets are too small for the densest k-meshes that were used."]}, "run_times": {"this_calculation": ["r²SCAN single point with band energies, 49 runs (38 atoms, 245 k-points, spin-polarised): from 78 s (bands at 54 k-points) to 3.6 min (bands at 249 k-points) on 16 vCPUs (AMD EPYC), summing to 2.3 h.", "BoltzTraP2, band interpolation and Boltzmann transport, 5 runs (38 atoms, 6 bands): from 3 s (54 irreducible k-points) to 54 s (2,991 irreducible k-points) on 4 vCPUs (AMD EPYC), summing to 70 s.", "BoltzTraP2, band interpolation and Boltzmann transport (38 atoms, 6 bands, 7,807 irreducible k-points): 2.5 min on 32 vCPUs (AMD EPYC).", "Together these used 39 vCPU-hours."]}}